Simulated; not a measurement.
{"series": "The ions of Nb(NtBu)X2, in the gas", "what_changes": "the ligand X", "about": "These values are gathered from the members' own records, and the series may have further members that aren't given here. A pair of members is compared in the methods that have both. The methods disagree on it if two put it in opposite orders, each by more than any stated margin, and it's otherwise too close to tell if one is within that margin. Signs are counted likewise. A percentage is null where the mean size is within the margin. Agreement between methods doesn't show that they're right.", "quantities": [{"quantity": "the vertical ionisation energy, in eV", "methods_and_checks": ["Single points in PySCF, in a triple-zeta basis with diffuse functions (quadruple zeta for CCSD(T)), on ωB97X-D3(BJ) structures, with a shared spin–orbit shift and, unless the value is vertical, zero-point energy. A member may never have been made. The check that follows covers only the members that are marked as within it. On 24 measured vertical ionisation energies of transition metals' compounds (d⁰ and d¹⁰ halides and oxides, metallocenes and two carbonyls), ωB97M-V is off by a mean of 0.22 eV (2.3%), which passes the limit of 5% that was set beforehand, as do its trends."], "members": [{"member": "Nb(NtBu)H2 (X = H)", "ωB97M-V": 7.16, "PBE0-D3(BJ)": 7.13, "r²SCAN-D4": 7.12, "B2GP-PLYP-D3(BJ)": 6.94, "CCSD(T)": 7.05}, {"member": "Nb(NtBu)F2 (X = F)", "ωB97M-V": 8.04, "PBE0-D3(BJ)": 8.03, "r²SCAN-D4": 7.97, "B2GP-PLYP-D3(BJ)": 7.94}, {"member": "Nb(NtBu)Cl2 (X = Cl)", "ωB97M-V": 8.05, "PBE0-D3(BJ)": 7.98, "r²SCAN-D4": 7.92, "B2GP-PLYP-D3(BJ)": 7.86}, {"member": "Nb(NtBu)Br2 (X = Br)", "ωB97M-V": 7.96, "PBE0-D3(BJ)": 7.85, "r²SCAN-D4": 7.78, "B2GP-PLYP-D3(BJ)": 7.71}, {"member": "Nb(NtBu)(NEt2)2 (X = NEt2, diethylamido)", "ωB97M-V": 6.01, "PBE0-D3(BJ)": 5.91, "r²SCAN-D4": 5.88, "B2GP-PLYP-D3(BJ)": 5.74}, {"member": "Nb(NtBu)(OH)2 (X = OH, hydroxo)", "ωB97M-V": 7.15, "PBE0-D3(BJ)": 7.12, "r²SCAN-D4": 7.07, "B2GP-PLYP-D3(BJ)": 7.0}], "agreement": {"margin": 0.05, "all methods": {"on_each_member's_sign": {"agree": 6, "disagree": 0}, "on_each_pair's_order": {"agree": 13, "disagree": 0, "too_close_to_tell": 2}}, "PBE0-D3(BJ) against ωB97M-V": {"on_each_member's_sign": {"agree": 6, "disagree": 0}, "on_each_pair's_order": {"agree": 13, "disagree": 0, "too_close_to_tell": 2}, "mean_difference": -0.0583, "mean_absolute_difference_as_percent_of_the_mean_size": 0.8, "mean_absolute_difference_in_changes_between_members_as_percent_of_their_mean_size": 5.5}, "r²SCAN-D4 against ωB97M-V": {"on_each_member's_sign": {"agree": 6, "disagree": 0}, "on_each_pair's_order": {"agree": 13, "disagree": 0, "too_close_to_tell": 2}, "mean_difference": -0.105, "mean_absolute_difference_as_percent_of_the_mean_size": 1.4, "mean_absolute_difference_in_changes_between_members_as_percent_of_their_mean_size": 6.8}, "B2GP-PLYP-D3(BJ) against ωB97M-V": {"on_each_member's_sign": {"agree": 6, "disagree": 0}, "on_each_pair's_order": {"agree": 13, "disagree": 0, "too_close_to_tell": 2}, "mean_difference": -0.197, "mean_absolute_difference_as_percent_of_the_mean_size": 2.7, "mean_absolute_difference_in_changes_between_members_as_percent_of_their_mean_size": 8.6}}}, {"quantity": "the adiabatic ionisation energy, in eV", "methods_and_checks": ["Single points in PySCF, in a triple-zeta basis with diffuse functions (quadruple zeta for CCSD(T)), on ωB97X-D3(BJ) structures, with a shared spin–orbit shift and, unless the value is vertical, zero-point energy. A member may never have been made. Each ion has the lowest form that any start reached. Other isomers weren't searched for, and may lie lower. The check that follows covers only the members that are marked as within it. On 23 measured adiabatic ionisation energies of transition metals' compounds (small oxides, carbonyls, Cp compounds and three monofluorides), ωB97M-V is off by a mean of 0.22 eV (2.9%), which passes the limit of 5% that was set beforehand, as do its trends."], "members": [{"member": "Nb(NtBu)H2 (X = H)", "note": "Nb(NtBu)H2⁺ has 1 new Nb–C contact at a bonding distance (2.51 Å), 1 new Nb–H contact at a bonding distance (2.14 Å) and 1 new N–H contact at a bonding distance (1.02 Å). So this value isn't comparable with an intact ion's. The methods disagree on the spin of Nb(NtBu)H2⁺: the singlet is lower in B2GP-PLYP-D3(BJ), by up to 0.32 eV. The relaxed Nb(NtBu)H2⁺ is taken as the triplet in every method.", "ωB97M-V": 6.86, "PBE0-D3(BJ)": 6.83, "r²SCAN-D4": 7.01, "B2GP-PLYP-D3(BJ)": 7.19, "CCSD(T)": 7.2}, {"member": "Nb(NtBu)F2 (X = F)", "ωB97M-V": 7.67, "PBE0-D3(BJ)": 7.6, "r²SCAN-D4": 7.53, "B2GP-PLYP-D3(BJ)": 7.51}, {"member": "Nb(NtBu)Cl2 (X = Cl)", "ωB97M-V": 7.66, "PBE0-D3(BJ)": 7.54, "r²SCAN-D4": 7.48, "B2GP-PLYP-D3(BJ)": 7.42}, {"member": "Nb(NtBu)Br2 (X = Br)", "ωB97M-V": 7.59, "PBE0-D3(BJ)": 7.43, "r²SCAN-D4": 7.38, "B2GP-PLYP-D3(BJ)": 7.28}, {"member": "Nb(NtBu)(NEt2)2 (X = NEt2, diethylamido)", "note": "Nb(NtBu)(NEt2)2⁺ has 1 new Nb–C contact at a bonding distance (2.62 Å). So this value isn't comparable with an intact ion's.", "ωB97M-V": 5.58, "PBE0-D3(BJ)": 5.44, "r²SCAN-D4": 5.43, "B2GP-PLYP-D3(BJ)": 5.26}, {"member": "Nb(NtBu)(OH)2 (X = OH, hydroxo)", "ωB97M-V": 6.79, "PBE0-D3(BJ)": 6.69, "r²SCAN-D4": 6.65, "B2GP-PLYP-D3(BJ)": 6.61}], "agreement": {"margin": 0.05, "all methods": {"on_each_member's_sign": {"agree": 6, "disagree": 0}, "on_each_pair's_order": {"agree": 14, "disagree": 0, "too_close_to_tell": 1}}, "PBE0-D3(BJ) against ωB97M-V": {"on_each_member's_sign": {"agree": 6, "disagree": 0}, "on_each_pair's_order": {"agree": 14, "disagree": 0, "too_close_to_tell": 1}, "mean_difference": -0.103, "mean_absolute_difference_as_percent_of_the_mean_size": 1.5, "mean_absolute_difference_in_changes_between_members_as_percent_of_their_mean_size": 6.4}, "r²SCAN-D4 against ωB97M-V": {"on_each_member's_sign": {"agree": 6, "disagree": 0}, "on_each_pair's_order": {"agree": 14, "disagree": 0, "too_close_to_tell": 1}, "mean_difference": -0.112, "mean_absolute_difference_as_percent_of_the_mean_size": 2.3, "mean_absolute_difference_in_changes_between_members_as_percent_of_their_mean_size": 14.0}, "B2GP-PLYP-D3(BJ) against ωB97M-V": {"on_each_member's_sign": {"agree": 6, "disagree": 0}, "on_each_pair's_order": {"agree": 14, "disagree": 0, "too_close_to_tell": 1}, "mean_difference": -0.147, "mean_absolute_difference_as_percent_of_the_mean_size": 3.7, "mean_absolute_difference_in_changes_between_members_as_percent_of_their_mean_size": 27.3}}}, {"quantity": "the adiabatic electron affinity, in eV", "methods_and_checks": ["Single points in PySCF, in a triple-zeta basis with diffuse functions (quadruple zeta for CCSD(T)), on ωB97X-D3(BJ) structures, with a shared spin–orbit shift and, unless the value is vertical, zero-point energy. A member may never have been made. Each ion has the lowest form that any start reached. Other isomers weren't searched for, and may lie lower. The check that follows covers only the members that are marked as within it. On 36 measured adiabatic electron affinities of transition metals' compounds (mostly oxides and carbonyls, with only two halides), ωB97M-V is off by a mean of 0.20 eV (9.8%), which passes the limit of 12% that was set beforehand, as do its trends."], "members": [{"member": "Nb(NtBu)H2 (X = H)", "ωB97M-V": 1.14, "PBE0-D3(BJ)": 1.06, "r²SCAN-D4": 1.03, "B2GP-PLYP-D3(BJ)": 0.91, "CCSD(T)": 1.07}, {"member": "Nb(NtBu)F2 (X = F)", "ωB97M-V": 1.29, "PBE0-D3(BJ)": 1.09, "r²SCAN-D4": 1.05, "B2GP-PLYP-D3(BJ)": 1.21}, {"member": "Nb(NtBu)Cl2 (X = Cl)", "note": "The singlet of Nb(NtBu)Cl2⁻ lies too close to its triplet to be sure of its spin.", "ωB97M-V": 1.7, "PBE0-D3(BJ)": 1.64, "r²SCAN-D4": 1.57, "B2GP-PLYP-D3(BJ)": 1.48}, {"member": "Nb(NtBu)Br2 (X = Br)", "ωB97M-V": 1.86, "PBE0-D3(BJ)": 1.79, "r²SCAN-D4": 1.71, "B2GP-PLYP-D3(BJ)": 1.62}, {"member": "Nb(NtBu)(NEt2)2 (X = NEt2, diethylamido)", "ωB97M-V": 0.49, "PBE0-D3(BJ)": 0.33, "r²SCAN-D4": 0.35, "B2GP-PLYP-D3(BJ)": 0.41}, {"member": "Nb(NtBu)(OH)2 (X = OH, hydroxo)", "ωB97M-V": 0.77, "PBE0-D3(BJ)": 0.62, "r²SCAN-D4": 0.6, "B2GP-PLYP-D3(BJ)": 0.73}], "agreement": {"margin": 0.05, "all methods": {"on_each_member's_sign": {"agree": 6, "disagree": 0}, "on_each_pair's_order": {"agree": 14, "disagree": 0, "too_close_to_tell": 1}}, "PBE0-D3(BJ) against ωB97M-V": {"on_each_member's_sign": {"agree": 6, "disagree": 0}, "on_each_pair's_order": {"agree": 14, "disagree": 0, "too_close_to_tell": 1}, "mean_difference": -0.12, "mean_absolute_difference_as_percent_of_the_mean_size": 9.9, "mean_absolute_difference_in_changes_between_members_as_percent_of_their_mean_size": 10.6}, "r²SCAN-D4 against ωB97M-V": {"on_each_member's_sign": {"agree": 6, "disagree": 0}, "on_each_pair's_order": {"agree": 14, "disagree": 0, "too_close_to_tell": 1}, "mean_difference": -0.157, "mean_absolute_difference_as_percent_of_the_mean_size": 13.0, "mean_absolute_difference_in_changes_between_members_as_percent_of_their_mean_size": 8.0}, "B2GP-PLYP-D3(BJ) against ωB97M-V": {"on_each_member's_sign": {"agree": 6, "disagree": 0}, "on_each_pair's_order": {"agree": 15, "disagree": 0}, "mean_difference": -0.148, "mean_absolute_difference_as_percent_of_the_mean_size": 12.3, "mean_absolute_difference_in_changes_between_members_as_percent_of_their_mean_size": 16.2}}}, {"quantity": "the peak of the total cross section for ionisation by electrons, in Å²", "methods_and_checks": ["The binary-encounter-Bethe (BEB) model, on PySCF's Hartree–Fock orbitals with its threshold moved to DFT's ionisation energy, or on G₀W₀'s levels from ωB97X-D3(BJ). Both have core potentials beyond Ne. On 1 measured peak cross section of a transition metal's compound, BEB on Hartree–Fock's levels is off by 0.30 Å² (2.0%), but that is too few to judge."], "members": [{"member": "Nb(NtBu)H2 (X = H)", "BEB on Hartree–Fock's levels": 18.6, "BEB on G₀W₀'s levels": 21.0}, {"member": "Nb(NtBu)F2 (X = F)", "BEB on Hartree–Fock's levels": 17.7, "BEB on G₀W₀'s levels": 20.5}, {"member": "Nb(NtBu)Cl2 (X = Cl)", "BEB on Hartree–Fock's levels": 22.2, "BEB on G₀W₀'s levels": 25.4}, {"member": "Nb(NtBu)Br2 (X = Br)", "BEB on Hartree–Fock's levels": 24.3, "BEB on G₀W₀'s levels": 27.2}, {"member": "Nb(NtBu)(NEt2)2 (X = NEt2, diethylamido)", "BEB on Hartree–Fock's levels": 43.1, "BEB on G₀W₀'s levels": 50.1}, {"member": "Nb(NtBu)(OH)2 (X = OH, hydroxo)", "BEB on Hartree–Fock's levels": 20.4, "BEB on G₀W₀'s levels": 23.7}], "agreement": {"BEB on G₀W₀'s levels against BEB on Hartree–Fock's levels": {"on_each_member's_sign": {"agree": 6, "disagree": 0}, "on_each_pair's_order": {"agree": 15, "disagree": 0}, "mean_difference": 3.6, "mean_absolute_difference_as_percent_of_the_mean_size": 14.8, "mean_absolute_difference_in_changes_between_members_as_percent_of_their_mean_size": 17.0}}}, {"quantity": "the mean static electronic polarisability, in Å³", "methods_and_checks": ["ωB97M-V without its VV10 term, in PySCF, with all electrons in x2c-TZVPPall and diffuse functions. The polarisability is the electronic part alone, from the dipole in small static fields. The check that follows covers only the members that are marked as within it. On 16 measured polarisabilities (of hydrides, halides, three metallocenes and OsO4), ωB97M-V is off by a mean of 0.31 Å³ (3.6%), which passes the limit of 6% that was set beforehand, as do its trends."], "members": [{"member": "Nb(NtBu)H2 (X = H)", "ωB97M-V": 17.2}, {"member": "Nb(NtBu)F2 (X = F)", "ωB97M-V": 15.2}, {"member": "Nb(NtBu)Cl2 (X = Cl)", "ωB97M-V": 19.6}, {"member": "Nb(NtBu)Br2 (X = Br)", "ωB97M-V": 22.0}, {"member": "Nb(NtBu)(NEt2)2 (X = NEt2, diethylamido)", "ωB97M-V": 34.0}, {"member": "Nb(NtBu)(OH)2 (X = OH, hydroxo)", "ωB97M-V": 17.0}]}]}